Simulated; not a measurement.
{"step": "Mo(C6H6)(CO)2* → Mo(CO)2* + C6H6*", "abbreviations": {"C6H6": "benzene, C6H6"}, "face": "Mo(110)", "about": "Part of a network of reactions for the thermal atomic layer deposition of Mo on itself. The slab was cut from the crystal at rev-vdW-DF2's lattice (a = 3.149 Å), and is 6.7 Å thick, with its lowest 50% of atoms held. In rev-vdW-DF2's tests of this slab with Cl, CO and an adatom, a finer k-mesh than the energies' moved an energy of adsorption by up to 0.03 eV (1.5%), a wider cell (where the site was the same) by 0.02 eV (0.8%), and more held layers by 0.02 eV (0.9%), where the percentages are of those energies' mean size. ", "method": "Plane-wave PAW DFT in our DFT code. rev-vdW-DF2 made the structures and vibrations, from starts that learned potentials proposed, and r²SCAN+rVV10, optB88-vdW and RPBE are single points on those structures. optB88-vdW is close kin to rev-vdW-DF2, so their agreement shows little, and RPBE has no dispersion, so it binds large fragments too weakly. A star marks what is adsorbed. Each fragment is alone in its cell on a clean face, where a film that grows is crowded and rough. Energies are electronic, with no zero-point energy unless they say so. The slab is Mo100, with its lowest 50 atoms held, in a cell of 1.75 nm² by 25 Å, with a dipole correction. Its k-mesh is 2×2 shifted for structures and 3×3 for energies, which are extrapolated from a Gaussian smearing of 0.2 eV. Each energy had a search for lower electronic states. rev-vdW-DF2's also tested for a magnet, and the other methods have spin only where it found one. Wavenumbers are with the slab held still, so by the reduced mass the stretch of a bond to one of its atoms is too low, by up to about half where that atom is much the lighter. Reactants and products are each at their lowest found, and apart, from runs that aren't among those timed here. Atoms count as bonded within 1.22 times the sum of their covalent radii plus 0.1 Å, and hollows of different stacking aren't told apart.", "search": "The learned potential PET-MAD began 64 scans, and refined the lowest, which it also tried at 24 other places. Another learned potential climbed from 32 copies of the lowest tops. DFT tried 3 of the lowest paths, and a lower one may exist. Moves between sites and conformers are taken to be faster than the step. One calculator jumped between all these structures, which is the likely cause of any warning on its trajectory's energy.", "known_errors": ["Against 15 barriers of small molecules on Ru, Rh, Ir and NiAl, derived from measurements (three are those of functionals that match molecular beams, one of them RPBE), the mean absolute error was 0.41 eV (46% of the mean size) in rev-vdW-DF2, 0.50 (55%) in r²SCAN+rVV10, 0.35 (39%) in optB88-vdW and 0.16 (18%) in RPBE. On average rev-vdW-DF2 put the 7 from the gas 0.56 eV (77%) too low, the 5 splittings on the surface 0.29 eV (31%) too low and the 3 recombinations 0.28 eV (22%) too high. In rev-vdW-DF2, 29 differences between them of over 0.2 eV (0.87 on average) were 58% off, and 86% had the right sign. So rev-vdW-DF2 missed our pass mark (0.2 eV and 25%, with differences under 50% off and 85% right in sign). RPBE met it. Trends between faces are barely tested. No measured case had a halogen, a precursor or a large ligand, or was on Mo or a silicide.", "In all 26 whole reactions that were checked against tabulated enthalpies (of metal halides, carbonyls and RuO₄), all four methods put the way from the gaseous precursor to the film too far uphill, by a mean 1.6 to 1.9 eV a molecule (47% to 57% of the mean size). Their spread doesn't show this error, and how it's shared among the steps is unknown.", "A random 162 steps were searched again on PET-MAD alone, about three times as hard and from another seed. In rev-vdW-DF2 its top was over 0.1 eV lower (about 14% of a typical barrier) in 24, and that much higher in 11. Only 10 of the lower ones were converged saddles that lead to the products, and those were at most 0.5 eV lower.", "As a test of the program alone, VASP made r²SCAN+rVV10 single points on the same structures for 1099 steps of smaller fragments without spin. Its barriers differed from our DFT code's by a mean 0.004 eV (0.6% of their mean size), and by at most 0.03."], "outcome": "The top is a saddle that was converged on DFT's forces, with a negative curvature along its mode. DFT relaxations from its two sides gave the structures before and after it. Those could stop at 0.05 eV/Å, so either may be a shelf and no true minimum. It's the highest point of a path of several stages, not all of which DFT followed.", "reaction_energy_eV": {"rev-vdW-DF2": -0.13, "r²SCAN+rVV10": -0.17, "optB88-vdW": -0.03, "RPBE": 0.14, "range": "0.31 eV, 264% of their mean size (0.14 eV without RPBE)", "signs": "differ, but only by RPBE's"}, "in_rev-vdW-DF2": {"apart": {"Mo(C6H6)(CO)2*": "Mo to 4 Mo; C to 3 Mo (×2); O to 2 Mo (×2)", "Mo(CO)2*": "Mo to 4 Mo; C to 3 Mo (×2); O to 1 Mo (×2)", "C6H6*": "C to 2 Mo (×2); C to 1 Mo (×3); C to 3 Mo"}, "along_the_path": {"before": {"eV_against_the_top_on_the_structures_mesh": -1.14, "parting_Mo1–C10_Å": 2.41, "bonded": "Mo to 4 Mo; C to 2 Mo (×4); C to 1 Mo (×2); C to 3 Mo (×2); O to 1 Mo; O to 2 Mo"}, "top": {"eV_against_the_top_on_the_structures_mesh": 0.0, "parting_Mo1–C10_Å": 3.48, "bonded": "Mo to 3 Mo; C to 2 Mo (×4); C to 1 Mo (×2); C to 3 Mo (×2); O to 2 Mo (×2)"}, "after": {"eV_against_the_top_on_the_structures_mesh": -1.7, "parting_Mo1–C10_Å": 4.34, "bonded": "Mo to 4 Mo; C to 2 Mo (×4); C to 1 Mo (×2); C to 3 Mo (×2); O to 2 Mo; O to 1 Mo"}}, "at_the_top": {"bonds_to_the_slab_Å": {"Mo1–Mo(s)": [2.29, 2.81, 2.87], "C2–Mo(s)": [2.32, 2.51], "C4–Mo(s)": [2.28], "C6–Mo(s)": [2.52, 2.57], "C8–Mo(s)": [2.39, 2.58], "C10–Mo(s)": [2.41, 2.47], "C12–Mo(s)": [2.23], "C14–Mo(s)": [2.24, 2.25, 2.6], "O15–Mo(s)": [2.25, 2.34], "C16–Mo(s)": [2.22, 2.25, 2.35], "O17–Mo(s)": [2.12, 2.39]}, "own_bonds_Å": {"C2–C4": 1.45, "C4–C6": 1.43, "C6–C8": 1.46, "C8–C10": 1.49, "C2–C12": 1.48, "C10–C12": 1.46, "Mo1–C14": 2.17, "C14–O15": 1.34, "Mo1–C16": 2.07, "C16–O17": 1.33}, "bader_charge_e": -3.05, "bader_charges_e": {"Mo1": 0.59, "C2": -0.26, "C4": -0.17, "C6": -0.2, "C8": -0.25, "C10": -0.24, "C12": -0.19, "C14": -0.15, "O15": -1.12, "C16": -0.21, "O17": -1.08}, "work_function_eV": {"clean": 4.84, "with_it": 4.33}, "d_band_centre_of_the_bonded_atoms_when_clean_eV": -0.2, "largest_move_of_a_slab_atom_Å": 0.23, "structure_Å": "Mo1 0.00 0.00 1.97; C2 1.59 5.33 1.99; H3 2.61 5.67 2.29; C4 0.53 6.30 2.21; H5 0.77 7.31 2.55; C6 -0.83 5.87 2.16; H7 -1.59 6.60 2.50; C8 -1.21 4.46 2.13; H9 -2.09 4.18 2.72; C10 -0.09 3.48 2.18; H11 -0.33 2.60 2.79; C12 1.30 3.90 2.23; H13 1.97 3.35 2.90; C14 -1.84 1.09 1.60; O15 -2.93 1.86 1.70; C16 1.71 -1.13 1.66; O17 2.00 -2.41 1.89; Mo(s) 0.35 -2.13 0.17; Mo(s) -0.60 0.52 -0.17; Mo(s) 2.17 0.40 0.13; Mo(s) 3.16 5.55 0.04; Mo(s) 0.46 5.74 0.00; Mo(s) -2.34 5.57 0.10; Mo(s) -1.31 3.16 0.13; Mo(s) 1.28 2.97 0.19; Mo(s) -3.29 0.39 0.03; Mo(s) -4.17 3.00 0.07; Mo(s) 3.16 -2.17 0.13"}}, "notes": ["Whatever has over nine atoms other than H is in a wider cell than the rest. Each energy is taken against its own cell's clean slab."], "run_times": ["a search for a fragment's poses with the learned potential PET-MAD (117 atoms): 1,048 s on 16 vCPUs (AMD EPYC).", "a search for a step's saddles with the learned potential PET-MAD (117 atoms): 6,494 s on 16 vCPUs (AMD EPYC).", "rev-vdW-DF2 search for a saddle and its ends in our DFT code, with the learned potential PET-MAD choosing the steps (117 atoms): 4,493 s on 16 vCPUs (AMD EPYC).", "rev-vdW-DF2 relaxation of a slab in our DFT code (100 atoms): 112 s on 16 vCPUs (AMD EPYC).", "rev-vdW-DF2 single point on a slab in our DFT code, with a search for lower electronic states, 3 runs (100 to 117 atoms): 64 to 1,068 s each on 16 vCPUs (AMD EPYC).", "r²SCAN+rVV10 single point on a slab in our DFT code, with a search for lower electronic states, 2 runs (100 to 117 atoms): 253 to 488 s each on 16 vCPUs (AMD EPYC).", "optB88-vdW single point on a slab in our DFT code, with a search for lower electronic states, 2 runs (100 to 117 atoms): 78 to 161 s each on 16 vCPUs (AMD EPYC).", "RPBE single point on a slab in our DFT code, with a search for lower electronic states, 2 runs (100 to 117 atoms): 63 to 144 s each on 16 vCPUs (AMD EPYC).", "searches for saddles and their ends with a learned potential, and not DFT (117 atoms): 38 s on one shared H100.", "rev-vdW-DF2 force constants of an adsorbate by finite differences in our DFT code, 3 runs (117 atoms): 1,423 to 2,120 s each on 16 vCPUs (AMD EPYC)."]}